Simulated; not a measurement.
{"formula": "V3Cl8", "space_group": "C2/m", "property": "relaxed structure and formation energy", "method": {"name": "r²SCAN+U+rVV10 (U = 1 eV on V)", "program": "dft", "known_error": "On oxides and halides with a U in our tests, it missed measured formation enthalpies by 0.03 eV per atom and volumes by 2% on average. Its competing phases and elements may have used any of our builds. Put on one zero, their energies agreed within 0.13 meV per atom in nine of ten, but about one magnetic run in fifty ended in another state."}, "notes": ["A learned potential took the relaxation's first steps, and DFT finished it. No distortion of lower symmetry was looked for, except any that an order of spins or orbitals brings, so the crystal may be unstable against one.", "The hull is built from a list of measured and predicted phases of these elements, in the same method. Most of those were relaxed by a learned potential and then loosely by DFT, which in a few left the potential's cell as it was.", "The energies of the metals with a U, and of O₂, F₂ and Cl₂, each have a shift that is fitted to measured formation enthalpies.", "A label such as V1 counts that element's sites, in the structure's order.", "The formation energy is relative to V's fitted energy and Cl₂'s fitted energy.", "In our tests on five chlorides and bromides, the gap in r²SCAN with a U was up to 1.5 eV too narrow.", "r²SCAN+U+rVV10 can choose the wrong magnetic order, or give one to a crystal that really has none.", "With a U, an order of the d orbitals can distort a crystal far more than it really does."], "caution": "Some of these results are doubtful; see the notes after them.", "values": {"formation_energy_eV_per_atom": -1.523, "energy_above_hull_meV_per_atom": 9, "band_gap_eV": 0.19, "gap_is_direct": true, "least_direct_gap_eV": 0.19, "density_g_per_cm3": 2.92, "volume_Å3_per_atom": 22.55, "magnetic_order": "ferromagnetic", "kind_of_order_is_decided_in_this_method": false, "net_moment_μB_per_formula_unit": 7.0, "dimensions_of_bonding": 2, "is_polar": false, "nearest_neighbours_Å": {"V–Cl": 2.35}, "neighbours": {"V1": "6 Cl (4 at 2.44 and 2 at 2.50 Å) [VCl₆ octahedron, angles 85 to 95°]", "V2": "6 Cl (2 at 2.35, 2 at 2.39 and 2 at 2.47 Å) [VCl₆ octahedron, angles 87 to 93°]", "Cl1": "3 V (2 at 2.47 and 1 at 2.50 Å)", "Cl2": "2 V at 2.39 Å (95° apart)", "Cl3": "2 V at 2.35 and 2.44 Å (96° apart)"}, "shortest_distances_of_other_pairs_Å": {"V–V": 3.54}, "lowest_mixture_of_other_formulas": [{"formula": "VCl3", "space_group": "P-1", "share_of_atoms": 0.727, "formation_energy_eV_per_atom": -1.498, "structure_is_from": "the Materials Project"}, {"formula": "VCl2", "space_group": "P-3m1", "share_of_atoms": 0.273, "formation_energy_eV_per_atom": -1.623, "structure_is_from": "the Materials Project"}], "energy_above_that_mixture_meV_per_atom": 9}, "structure": {"cell": {"a": 12.303, "b": 7.074, "c": 5.701, "beta": 90.29}, "sites": [["V", "2a", 0, 0, 0], ["V", "4e", 0.25, 0.25, 0], ["Cl", "4i", 0.1686, 0, 0.2455], ["Cl", "4i", 0.3261, 0, 0.7708], ["Cl", "8j", 0.0908, 0.2433, 0.7705]], "relaxed_in": "r²SCAN+U+rVV10 (U = 1 eV on V)", "before_relaxation": {"source": "a guess, made by putting other elements into another crystal's structure, and relaxing or resizing it with learned potentials", "space_group": "P-3m1", "cell": {"a": 7.131, "c": 12.664}, "sites": [["V", "6i", 0.5, 0.5, 0.246], ["Cl", "2d", "1/3", "2/3", 0.136], ["Cl", "2d", "1/3", "2/3", 0.6437], ["Cl", "6i", 0.1755, 0.8245, 0.349], ["Cl", "6i", 0.1755, 0.8245, 0.857]]}}, "notes_on_the_results": {"notes": ["The crystal's relaxation began in space group P-3m1 with 22 atoms in the primitive cell, and didn't keep that symmetry.", "Through its 6 Cl, each V shares edges with 4 V.", "The strongest bonds, judged by their lengths, form layers, and the shortest contact between those is Cl–Cl at 3.56 Å.", "Another structure of this formula, one built by analogy with a form of Nb₃Cl₈, in space group P-3m1, is level with the crystal, and has nearly the same volume.", "The magnetic order is undecided, since the lowest states are too close to rank with confidence.", "Occupations of the d shells' natural orbitals, out of 1 for each spin, with U = 1 eV on V: V2, majority 0.99 × 2, 0.34, 0.29, 0.22 and minority 0.23, 0.19, 0.09, 0.05 × 2; V1, majority 0.98 × 2, 0.81, 0.22, 0.17 and minority 0.16, 0.14, 0.05, 0.04, 0.03.", "The electrons with a U may settle in several states, and this is the lowest that a search found in this cell. The orbitals with a U have less symmetry than the starting structure, and the atoms were free to follow.", "The band gap is direct, at the zone-boundary point k = (1, 0, −0.5). Both edges of the gap belong to the majority spin. The conduction bands are as low at the zone-boundary point k = (1, 0, 0), to within 0.01 eV. Here k is in the reciprocal axes of the conventional cell."]}, "run_times": {"relaxation_and_ground_state": ["The learned potential PET-OMat, first guess at the structure, which DFT may not use (22 atoms): 17 s on 4 vCPUs (Intel Xeon).", "r²SCAN+U+rVV10 single point, 58 runs (spin-polarised): from 8 s (22 atoms, 24 k-points, light settings) to 83 s (22 atoms, 48 k-points, light settings) on 16 vCPUs (Intel Xeon), summing to 26 min.", "r²SCAN+U+rVV10 single point, 2 runs (22 atoms, light settings): 11 s (48 k-points) and 25 s (24 k-points) on 4 vCPUs (Intel Xeon).", "r²SCAN+U+rVV10 search for the lowest filling of the orbitals, 3 runs (22 atoms, 9 k-points, spin-polarised, light settings): 45 s to 9.1 min each on 4 vCPUs (Intel Xeon), summing to 13 min.", "r²SCAN+U+rVV10 relaxation, 21 runs (spin-polarised): from 22 s (22 atoms, 108 k-points, 2 steps) to 7.0 min (22 atoms, 108 k-points, 10 steps) on 16 vCPUs (Intel Xeon), summing to 50 min.", "r²SCAN+U+rVV10 single point with band energies, 2 runs (11 atoms, 160 k-points, spin-polarised): 14 s (bands at 52 k-points) and 24 s (bands at 169 k-points) on 16 vCPUs (Intel Xeon).", "Together these used 21 vCPU-hours."]}}